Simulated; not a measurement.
{"formula": "Mn2Ir", "space_group": "Pnma", "property": "a calculation that gave no result", "of": {"calculation": "magnetocrystalline anisotropy", "settings": {"functional": "r2SCAN", "self-consistent": false}}, "method": {"name": "magnetocrystalline anisotropy, for the crystal as relaxed in r²SCAN", "program": "dft"}, "notes": ["The remaining notes are on the crystal's structure and ground state.", "r²SCAN can give a metal moments that are too large, or that the real one lacks, and can choose the wrong order.", "r²SCAN's large moments on Mn made several metals' volumes over 5% too large in our tests."], "structure": {"cell": {"a": 5.397, "b": 3.81, "c": 8.087}, "sites": [["Mn", "4c", 0.1163, 0.25, 0.2404], ["Mn", "4c", 0.1332, 0.25, 0.5831], ["Ir", "4c", 0.1322, 0.25, 0.9134]], "relaxed_in": "r²SCAN", "starting_structure": "a calculated one from the Alexandria database"}, "ground_state": {"method": "r²SCAN", "program": "dft", "energy_above_hull_meV_per_atom": 0, "magnetic_order": "antiferromagnetic"}, "notes_on_the_results": {"notes": ["The anisotropy is not settled, since the spins' response to spin–orbit coupling comes out unstable. An unstable response may be the method's fault, or the calculated collinear order may be no minimum."]}, "run_times": {"this_calculation": ["r²SCAN single point with force-theorem magnetic anisotropy, stopped by an error, 3 runs (12 atoms, 256 k-points, spin-polarised): 90 s to 3.0 min each on 16 vCPUs (AMD EPYC), summing to 6.4 min."]}}